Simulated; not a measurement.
{"formula": "LiEuW2O8", "space_group": "P2/c", "property": "relaxed structure and formation energy", "method": {"name": "r²SCAN", "program": "dft", "known_error": "On oxides and halides in our tests, it missed measured formation enthalpies by 0.07 eV per atom and volumes by 1% on average. Its competing phases and elements may have used any of our builds. Put on one zero, their energies agreed within 0.13 meV per atom in nine of ten, but about one magnetic run in fifty ended in another state."}, "notes": ["The values with spin–orbit coupling rest on a further run, with no atom moved and the spins started along c. All the others leave it out.", "The hull is built from a list of measured and predicted phases of these elements, in the same method. Most of those were relaxed by a learned potential and then loosely by DFT, which in a few left the potential's cell as it was.", "In our tests the cohesive energies of 22 transition metals missed by 0.4 eV per atom on average, and a compound carries its elements' errors in proportion.", "A label such as O1 counts that element's sites, in the structure's order.", "The formation energy is relative to bcc Li, distorted bcc Eu (antiferromagnetic in r²SCAN), bcc W and O₂ molecules.", "r²SCAN puts Eu's filled 4f levels too high, which narrows the gap of a compound of divalent Eu or closes it, and its volume can be 5% too small. It also binds trivalent Eu too weakly, by about 0.6 eV for each Eu atom beyond its usual error, in our test against measurement.", "Beside the open 4f shell of trivalent Ce, Eu or Yb, the gap in r²SCAN usually opens at the 4f levels, and was 4 to 8 times too narrow in our tests on five oxides.", "r²SCAN can choose the wrong magnetic order, or give one to a crystal that really has none."], "caution": "Some of these results are doubtful; see the notes after them.", "structure": {"cell": {"a": 4.977, "b": 5.975, "c": 10.971, "beta": 112.97}, "sites": [["Li", "2e", 0, 0.2663, 0.25], ["Eu", "2f", 0.5, 0.8107, 0.25], ["W", "4g", 0.2662, 0.3235, 0.0204], ["O", "4g", 0.1426, 0.3931, 0.5936], ["O", "4g", 0.2206, 0.1393, 0.1379], ["O", "4g", 0.2903, 0.135, 0.8985], ["O", "4g", 0.3559, 0.4185, 0.3867]], "relaxed_in": "r²SCAN", "before_relaxation": {"source": "a calculated one from the Materials Project", "space_group": "P2/c", "cell": {"a": 5.15, "b": 5.93, "c": 11.089, "beta": 112.73}, "sites": [["Li", "2e", 0, 0.1923, 0.25], ["Eu", "2f", 0.5, 0.8088, 0.25], ["W", "4g", 0.2633, 0.329, 0.0143], ["O", "4g", 0.1429, 0.3955, 0.5946], ["O", "4g", 0.2264, 0.1318, 0.1329], ["O", "4g", 0.2747, 0.1286, 0.8892], ["O", "4g", 0.3549, 0.4131, 0.39]]}}, "values": {"formation_energy_eV_per_atom": -2.592, "energy_above_hull_meV_per_atom": 0, "cohesive_energy_eV_per_atom": 6.13, "band_gap_eV": 0.54, "gap_is_direct": true, "least_direct_gap_eV": 0.54, "density_g_per_cm3": 7.24, "volume_Å3_per_atom": 12.52, "magnetic_order": "ferromagnetic", "kind_of_order_is_decided_in_this_method": false, "net_moment_μB_per_formula_unit": 6.0, "formation_energy_with_spin_orbit_eV_per_atom": -2.588, "band_gap_with_spin_orbit_eV": 0.54, "dimensions_of_bonding": 3, "is_polar": false, "nearest_neighbours_Å": {"W–O": 1.77, "Li–O": 2.03, "Eu–O": 2.28}, "neighbours": {"Li": "4 O (2 at 2.03 and 2 at 2.09 Å) [LiO₄, with angles of 95, 104, 127 and 137°]", "Eu": "6 O (4 at 2.28 and 2 at 2.44 Å) [EuO₆ octahedron, angles 73 to 115°; 2 more O at 3.02 Å]", "W": "6 O at 1.77 to 2.29 Å [WO₆ octahedron, uneven bonds, angles 72 to 105°]", "O1": "2 W at 1.97 and 2.07 Å (108° apart) and 1 Eu at 2.28 Å", "O2": "1 W at 1.77 Å, 1 Li at 2.09 Å and 1 Eu at 2.44 Å", "O3": "1 W at 1.79 Å and 1 Eu at 2.28 Å", "O4": "2 W at 1.84 and 2.29 Å and 1 Li at 2.03 Å"}, "shortest_distances_of_other_pairs_Å": {"W–W": 3.28, "Li–W": 3.29, "Eu–W": 3.67, "Li–Eu": 3.69}, "lowest_mixture_of_other_formulas": [{"formula": "Eu2W3O12", "space_group": "C2/c", "share_of_atoms": 0.708, "formation_energy_eV_per_atom": -2.65, "structure_is_from": "the Materials Project"}, {"formula": "Li2WO4", "space_group": "R-3", "share_of_atoms": 0.292, "formation_energy_eV_per_atom": -2.422, "structure_is_from": "the Materials Project"}], "energy_above_that_mixture_meV_per_atom": -8}, "notes_on_the_results": {"notes": ["DFT reaches this structure both by itself and after a learned potential has taken the relaxation's first steps. No distortion of lower symmetry was looked for, except any that an order of spins or orbitals brings, so the crystal may be unstable against one.", "Another state ties with parallel spins, which are shown by convention.", "The crystal's relaxation moved far from the starting structure.", "Through its 4 O, Li shares corners with 2 Eu and 6 W. Through its 6 O, Eu shares corners with 2 Li and 8 W. Through its 6 O, W shares edges with 2 W, and corners with 3 Li and 4 Eu.", "Another structure of this formula, one built by analogy with a form of LiSmW₂O₈, in space group P-1, lies 3 meV per atom below the crystal, which counts as a tie, and its volume is about 2% larger.", "Its Eu has a moment of about 6 μB, which marks it as trivalent, or nearly so. The real trivalent ion has no moment in its ground state, since its orbital moment, which is left out here, cancels its spin. r²SCAN also puts its one empty majority-spin 4f level at or just above the Fermi level, which closes any real gap or makes it far too narrow.", "The magnetic order is undecided, since the lowest states are too close to rank with confidence.", "The gap depends on the order: in r²SCAN and on the same k-points, another state, with opposed spins and no net moment, has a gap that is 0.10 eV wider.", "A distortion to a lower symmetry strains the crystal by up to 1.1% and shifts atoms by up to 0.05 Å, which is averaged out in the structure that is given. Before that averaging, Eu has 6 O at 2.26 to 2.47 Å.", "The band gap is direct, at the zone-boundary point k = (0.5, 0, −0.5). Both edges of the gap belong to the majority spin. Here k is in the reciprocal axes of the conventional cell."]}, "run_times": {"relaxation_and_ground_state": ["The learned potential PET-OMat, first guess at the structure, which DFT may not use (24 atoms): 10 s on 4 vCPUs (Intel Xeon).", "r²SCAN single point, 27 runs (spin-polarised): from 5 s (24 atoms, 36 k-points) to 97 s (24 atoms, 144 k-points) on 16 vCPUs, summing to 14 min.", "r²SCAN relaxation, 5 runs (spin-polarised): from 17 s (24 atoms, 72 k-points, 8 steps) to 4.6 min (48 atoms, 36 k-points, 8 steps) on 16 vCPUs, summing to 9.1 min.", "r²SCAN single point with band energies, 3 runs (24 atoms, spin-polarised): from 18 s (50 k-points, bands at 19 k-points) to 69 s (144 k-points, bands at 197 k-points) on 16 vCPUs (Intel Xeon), summing to 2.1 min.", "r²SCAN+SOC single point with band energies (24 atoms, 50 k-points, bands at 19 k-points): 34 s on 16 vCPUs (AMD EPYC).", "Together these used 6.8 vCPU-hours."]}}